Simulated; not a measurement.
{"formula": "DyNiSb", "space_group": "F-43m", "property": "the gap and the moments in a hybrid functional", "method": {"name": "a hybrid functional, starting from the crystal as relaxed in r²SCAN", "program": "dft", "settings": {"hybrid": "r2SCAN0"}, "run_in": "r²SCAN0", "as_run": ["The DFT code calculated the crystal as relaxed in r²SCAN, with no atom moved, in r²SCAN0, which has 25% exact exchange at every range, with the rest of exchange and correlation from r²SCAN."], "in_general": "Bands and any moments are made self-consistent in the hybrid from the ground state's magnetic order, with atoms held and without spin–orbit coupling. The less a crystal screens, the more exact exchange it needs. In our tests against 125 nonmagnetic solids' measured gaps, HSE06 was mostly nearer where PBE0 gave under 5 eV, which averaged 0.5 too wide. PBE0 was nearer above. Beyond 6.5 eV both fell short. The DFT code gives the levels and the moments, and our own scripts find the band edges among them.", "caveats": ["The 4f electrons of Dy are held in the core, so these bands lack their levels, some of which may really lie inside a gap.", "Our PAW files hold the 4f electrons of Dy in the core, as those of a trivalent ion, so its 4f moments and levels are left out unless a method treats that shell by name."]}, "notes": ["The DFT code calculated the crystal as relaxed in r²SCAN, with no atom moved, in r²SCAN0, which has 25% exact exchange at every range, with the rest of exchange and correlation from r²SCAN.", "The 4f electrons of Dy are held in the core, so these bands lack their levels, some of which may really lie inside a gap."], "structure": {"cell": {"a": 6.309}, "sites": [["Dy", "4a", 0, 0, 0], ["Ni", "4c", 0.25, 0.25, 0.25], ["Sb", "4b", 0.5, 0.5, 0.5]], "relaxed_in": "r²SCAN", "starting_structure": "a measured one from the Crystallography Open Database"}, "values": {"band_gap_by_r²SCAN0_in_eV": 1.11}, "notes_on_the_results": {"notes": ["Band gap (r²SCAN0): 1.11 eV, indirect, from Γ to X. The least direct gap is 2.18 eV, at a point near k = (0.17, 0.06, 0). r²SCAN's own gap is 0.42 eV, and its least direct gap is 1.33 eV. Here k is in the reciprocal axes of the conventional cell."]}, "run_times": {"this_calculation": ["r²SCAN0 single point (3 atoms, 6×6×6 k-mesh): 9 s on 16 vCPUs (Intel Xeon).", "r²SCAN0 single point with band energies (3 atoms, 6×6×6 k-mesh, bands at 1 k-point): 44 s on 16 vCPUs (AMD EPYC).", "Together these used 14 vCPU-minutes."]}}